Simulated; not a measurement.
{"formula": "CaFe5As3", "space_group": "P2_1/m", "property": "magnetic moments under pressure", "method": {"name": "r²SCAN, from cells of slightly less and more volume with the shape and atoms relaxed, at 0 K", "program": "dft", "known_error": "In our tests of r²SCAN on three strongly magnetic metals, the net moment's fall with pressure was within 12% of the measured one in two of them, but three times too small in YFe₂, and in 29 crystals whose d ln m/d ln V was 1 or more, another meta-GGA found no magnetic order in half, and typically differed by a factor of two in the rest."}, "notes": ["The remaining notes are on the crystal's structure and ground state.", "r²SCAN puts the magnetic metals Cr, Fe and Co too low in energy beside many of their compounds, so one that has been made can seem unstable, most of all where that element is among its competing phases.", "r²SCAN can give a metal moments that are too large, or that the real one lacks, and can choose the wrong order."], "values": {"log_moment_slope_with_log_volume": 0.64, "hydrostatic_bulk_modulus_GPa": 103}, "structure": {"cell": {"a": 7.256, "b": 3.757, "c": 10.166, "beta": 100.2}, "sites": [["Ca", "2e", 0.1909, 0.25, 0.2745], ["Fe", "2e", 0.1015, 0.25, 0.5979], ["Fe", "2e", 0.3805, 0.25, 0.0063], ["Fe", "2e", 0.4499, 0.25, 0.5912], ["Fe", "2e", 0.6876, 0.25, 0.2468], ["Fe", "2e", 0.8709, 0.25, 0.9958], ["As", "2e", 0.1007, 0.25, 0.8397], ["As", "2e", 0.568, 0.25, 0.832], ["As", "2e", 0.7542, 0.25, 0.5041]], "relaxed_in": "r²SCAN", "starting_structure": "a measured one from the Crystallography Open Database"}, "ground_state": {"method": "r²SCAN", "program": "dft", "energy_above_hull_meV_per_atom": 41, "magnetic_order": "ferrimagnetic"}, "notes_on_the_results": {"notes": ["With 2% less and more volume (steps of 0.02 in ln V), and the shape and atoms relaxed, in the same magnetic order, the pressure changes by +2.15 and −1.96 GPa, which is a bulk modulus of 103 GPa. Each 1% of volume changes a by 0.33%, b by 0.28% and c by 0.40%, and the angles too.", "The integral of the spin density's size, which is 1.71 μB per atom, changes by −1.33% when squeezed and by +1.24% when stretched, so d ln m/d ln V is 0.64. The net moment changes by −0.019 and +0.015 μB per formula unit."]}, "run_times": {"this_property": ["r²SCAN relaxation in a fixed cell, 7 runs (18 atoms, 336 k-points, spin-polarised): from 97 s (3 steps) to 3.7 min (5 steps) on 16 vCPUs (AMD EPYC), summing to 16 min."]}}